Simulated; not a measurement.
{"formula": "Cu3P4S3Br3", "space_group": "Pnma", "property": "point defect", "of": {"defect": "interstitial H"}, "method": {"name": "HSE06 supercell at one k-point, with the atoms held where r²SCAN left them after a search in PBEsol, and corrected for its size", "program": "VASP 6.6.1, with our DFT code for the band gap and the permittivities, and pydefect 0.10.1 for the correction"}, "notes": ["Charges from +1 to −1 were calculated, in a supercell of 104 atoms whose images lie 11.9 Å apart. There, at one mean-value k-point, away from Γ, VASP relaxed 17 defect structures with PBEsol, and then, with r²SCAN, the best at each charge that the defect held. A relaxation stops, often at its first step in the second functional, once it is predicted to gain under 4 meV more in the first or 8 meV in the second, and that gain is counted. One that runs out of steps may have up to 50 meV left. The size correction (after Kumagai and Oba) uses a static permittivity of 5.8 to 7.4 by axis.", "Only its likeliest places were calculated, so a lower one may have been missed. Only the nearest neighbours are listed, so longer bonds may be left out.", "The remaining notes are on the crystal's structure and ground state.", "r²SCAN binds monovalent Cu in halides too weakly against divalent Cu and the metal, by 0.3 to 0.5 eV for each Cu atom in our tests against measurement. So it makes the real CuCl, CuBr and CuI unstable, and halides with less Cu too stable.", "r²SCAN puts Cu's and Ag's filled d levels too high, so such a compound's gap is typically 0.6 to 1.1 eV too narrow, and can close."], "caution": "Some of these results are doubtful; see the notes after them.", "structure": {"cell": {"a": 18.899, "b": 9.852, "c": 6.611}, "sites": [["Cu", "4c", 0.1335, 0.25, -0.0224], ["Cu", "8d", 0.1843, 0.0172, 0.4688], ["P", "4c", 0.0232, 0.25, 0.8982], ["P", "4c", 0.3508, 0.25, 0.5622], ["P", "8d", 0.1147, 0.6345, 0.3373], ["S", "4c", 0.4415, 0.25, 0.3818], ["S", "8d", 0.0086, 0.5856, 0.2837], ["Br", "4c", 0.1566, 0.25, 0.3414], ["Br", "8d", 0.1959, 0.0488, 0.836]], "relaxed_in": "r²SCAN", "starting_structure": "a calculated one from the Materials Project"}, "values": {"host_band_gap_eV": 2.71, "stable_charges": [1, 0, -1], "transition_levels": [{"charges": "+1/0", "above_valence_band_eV": 0.8, "below_conduction_band_eV": 1.91}, {"charges": "0/-1", "above_valence_band_eV": 1.55, "below_conduction_band_eV": 1.16}]}, "ground_state": {"method": "r²SCAN", "program": "our DFT code", "energy_above_hull_meV_per_atom": 14, "magnetic_order": "none"}, "notes_on_the_results": {"notes": ["VASP then ran HSE06 on three of the defect's structures and on the perfect cell, with the atoms held. Those are the states that were stable in r²SCAN or might become so, and the hybrid hasn't tested any other charge. The valence-band top is the perfect cell's highest level, moved by r²SCAN's step from its k-point to the true top, and the gap of 2.7 eV is HSE06's by our DFT code.", "As the Fermi level rises through the gap, the defect's charge goes from +1 to 0, then −1. (+1/0) lies 0.80 eV above the valence-band top and 1.91 eV below the conduction-band bottom. (0/−1) lies 1.55 eV above the valence-band top and 1.16 eV below the conduction-band bottom.", "Counting from the valence-band top, the study from r²SCAN's energies, in the same gap, has (+1/0) at 0.75 eV; (0/−1) at 1.62 eV.", "At a charge of +1, it has 1 P at 1.44 Å. At a charge of 0, with one unpaired electron and 72% of the atoms' spin on one P and one Cu, it has 1 P at 1.43 Å, and one P atom has moved 0.8 Å towards it. At a charge of −1, it has 1 P at 1.43 Å, and one P atom has moved 0.9 Å towards it.", "HSE06 often makes so wide a gap too narrow, by a few tenths of an eV or, in the widest, by over 2 eV, so levels may lie further from one edge or both than is given, and one just inside the true gap may be missed."], "on_the_method": {"known_error": "This sort of defect wasn't checked systematically, but donors' levels deeper than 0.1 eV were 0.3 eV from measured ones on average, and anion vacancies' 0.5 eV."}}, "run_times": {"this_property": ["Our DFT code, r²SCAN single point (52 atoms, 8 k-points): 27 s on 4 vCPUs (AMD EPYC).", "Our DFT code, HSE06 single point with band energies (52 atoms, 4 k-points, bands at 1 k-point): 3.5 min on 32 vCPUs (AMD EPYC).", "Our DFT code, r²SCAN single point with band energies (52 atoms, 30 k-points, bands at 4 k-points): 26 s on 16 vCPUs (AMD EPYC).", "Our DFT code, r²SCAN DFPT Γ-point phonons, permittivity and Born charges with their ground state (52 atoms, 12 k-points, further k-points of its own for the field's response): 5.8 min on 16 vCPUs (AMD EPYC).", "pydefect, finite-size charge corrections, 19 runs: 2 to 3 s each on 4 vCPUs, summing to 40 s.", "Its runs, timed or not, include those on the perfect crystal, and the semilocal search for the defect's structures."]}}